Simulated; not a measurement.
{"formula": "NaTiP2O7", "space_group": "P2_1/c", "property": "band gap", "method": {"name": "HSE06, without phonons or spin–orbit coupling", "program": "dft", "known_error": "In our tests on seven magnetic oxides of Ti or V, HSE06's gap was 0.9 to 2.2 eV wider than the measured one."}, "notes": ["The least direct gap is taken within one spin.", "HSE06's band edges were sought on its k-mesh, at points where the ground state's bands lie at or near their edges, and where its own levels pointed to a narrower gap. So a place that symmetry doesn't fix is usually taken from those bands, and is only rough.", "Excitations within a partly filled d shell can absorb light far below this gap.", "Coordinates of k are in the reciprocal axes of the conventional cell.", "The remaining notes are on the crystal's structure and ground state.", "r²SCAN+U can choose the wrong magnetic order, or give one to a crystal that really has none.", "A U can give moments to a compound with one d electron that really has none, as it does the metal SrVO₃, and VO₂, whose ions really pair."], "caution": "The crystal's structure or ground state is in some doubt; see the notes after the results.", "values": {"band_gap_eV": 3.12, "gap_type": "indirect", "valence_top_at": "zone-boundary point k = (0, 0.5, 0)", "conduction_bottom_at": "near k = (0.33, 0, −0.33)", "least_direct_gap_eV": 3.21, "least_direct_gap_at": "near k = (0.49, 0.37, 0.01)", "sizes_of_the_largest_moments_within_atomic_spheres_μB": {"Ti": 0.7}}, "structure": {"cell": {"a": 8.714, "b": 5.255, "c": 13.383, "beta": 116.99}, "sites": [["Na", "4e", 0.0528, 0.2266, 0.1904], ["Ti", "4e", 0.2373, 0.2344, 0.971], ["P", "4e", 0.1848, 0.7186, 0.1153], ["P", "4e", 0.3308, 0.7454, 0.3538], ["O", "4e", 0.0223, 0.7221, 0.6282], ["O", "4e", 0.1922, 0.0618, 0.5903], ["O", "4e", 0.2088, 0.606, 0.5349], ["O", "4e", 0.2217, 0.5391, 0.8631], ["O", "4e", 0.2449, 0.0119, 0.8446], ["O", "4e", 0.3399, 0.7186, 0.737], ["O", "4e", 0.4844, 0.2429, 0.5571]], "relaxed_in": "r²SCAN+U (U = 1.4 eV on Ti)", "starting_structure": "a calculated one from the Materials Project"}, "ground_state": {"method": "r²SCAN+U", "program": "dft", "energy_above_hull_meV_per_atom": 0, "band_gap_eV": 1.95, "magnetic_order": "ferromagnetic", "kind_of_order_is_decided_in_this_method": false}, "notes_on_the_results": {"notes": ["Both edges belong to the majority spin.", "The remaining notes are on the crystal's structure and ground state.", "The magnetic order is undecided, since the lowest states are too close to rank with confidence."]}, "run_times": {"this_property": ["HSE06 single point with band energies (44 atoms, 18 k-points, bands at 8 k-points, spin-polarised): 71 s on 32 vCPUs (AMD EPYC)."]}}